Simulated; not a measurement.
{"formula": "Sb2Se3", "space_group": "Pnma", "property": "relaxed structure and ground state", "method": {"name": "BLYP", "program": "dft", "in_general": "The crystal is relaxed with density functional theory in a plane-wave PAW code, using BLYP, a GGA functional, with spin. DFT starts from a learned potential's guess (PET-MAD or PET-OMat) where that lies near the starting structure, and from the starting structure too where the guess goes far. A few collinear magnetic orders are tried wherever a moment survives, and the relaxation keeps the starting symmetry unless such an order lowers it. All this is at 0 K, for perfectly ordered crystals, without zero-point energy, spin–orbit coupling, a Hubbard U or long-range dispersion forces."}, "caution": "Some of these results are doubtful; see the notes after them.", "structure": {"cell": {"a": 19.69, "b": 4.136, "c": 11.587}, "sites": [["Sb", "4c", 0.0376, 0.25, 0.1556], ["Sb", "4c", 0.4107, 0.25, 0.9606], ["Se", "4c", 0.0301, 0.25, 0.6379], ["Se", "4c", 0.1422, 0.25, 0.3153], ["Se", "4c", 0.4066, 0.25, 0.5334]], "relaxed_in": "BLYP", "starting_structure": "a measured one from the Crystallography Open Database", "before_relaxation": {"space_group": "Pnma", "cell": {"a": 11.68, "b": 3.98, "c": 11.58}, "sites": [["Sb", "4c", 0.0305, 0.25, 0.172], ["Sb", "4c", 0.3522, 0.25, 0.9603], ["Se", "4c", 0.0534, 0.25, 0.6268], ["Se", "4c", 0.2132, 0.25, 0.3065], ["Se", "4c", 0.3698, 0.25, 0.5566]]}}, "values": {"volume_Å3_per_atom": 47.18, "density_g_per_cm3": 3.38, "formation_energy_eV_per_atom": -0.228, "band_gap_eV": 0.85, "least_direct_gap_eV": 1.01, "magnetic_order": "none"}, "measured": ["The calculation began from the structure of COD 1537807 (Zeitschrift für anorganische und allgemeine Chemie 263, 280, 1953)."], "notes_on_the_results": {"notes": ["Relaxed Sb₂Se₃: space group Pnma, 20 atoms in the primitive cell, 47.18 Å³ per atom, 3.38 g/cm³", "Neighbours: Sb1 has 6 Se (3 at 2.74 to 2.77 and 3 at 3.38 to 3.43 Å) [SbSe₃ trigonal pyramid]. Sb2 has 5 Se (1 at 2.61, 2 at 2.86 and 2 at 3.14 Å) [SbSe₅ square pyramid]. Se1 has 5 Sb (1 at 2.61, 2 at 3.14 and 2 at 3.43 Å). Se2 has 3 Sb (1 at 2.77 and 2 at 2.86 Å). Se3 has 3 Sb (2 at 2.74 and 1 at 3.38 Å, the nearest two 98° apart).", "The strongest bonds, judged by their lengths, form chains, and the shortest contact between those is Sb–Se at 3.38 Å.", "DFT ends in this structure from a learned potential's guess, which lay near the starting structure.", "Formation energy: −0.228 eV per atom, from rhombohedral Sb (space group R-3m) and trigonal Se (space group P3_121).", "Magnetism: no moments survive from a start with parallel spins.", "Band gap (BLYP): 0.85 eV, indirect, from a point near k = (0, 0.07, 0) to the zone-boundary point k = (0, 0, 0.5). At their nearest, the two edges' k-points lie 0.29 Å⁻¹ apart. The least direct gap is 1.01 eV, at a point near k = (0, 0, 0.4). Here k is in the reciprocal axes of the conventional cell."], "on_the_method": {"caveats": ["Its layers, chains or molecules are all but unbound in this functional, so its volume probably depends on where the relaxation stopped."]}}, "run_times": {"this_calculation": ["BLYP single point (20 atoms, 20 k-points, spin-polarised): 56 s on 4 vCPUs (Intel Xeon).", "BLYP relaxation, unconverged (20 atoms, 20 k-points, 30 steps): 11 min on 4 vCPUs (Intel Xeon).", "BLYP relaxation (20 atoms, 12 k-points, 14 steps): 4.5 min on 4 vCPUs (Intel Xeon).", "BLYP relaxation, 2 runs (20 atoms): 41 s (20 k-points, 3 steps) and 74 s (40 k-points, 2 steps) on 16 vCPUs (Intel Xeon).", "BLYP single point with band energies, 2 runs (20 atoms, 24 k-points): 29 s (bands at 20 k-points) and 50 s (bands at 48 k-points) on 16 vCPUs (Intel Xeon).", "BLYP single point with band energies (20 atoms, 24 k-points, bands at 14 k-points): 45 s on 4 vCPUs (Intel Xeon).", "Together these used 2.0 vCPU-hours."]}}